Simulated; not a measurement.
{"formula": "NaInSe2", "space_group": "R-3m", "property": "an insulator's band gap by Slater's half-occupation idea, a semilocal stand-in for GW", "method": {"name": "the DFT-1/2 method, starting from the crystal as relaxed in r²SCAN", "program": "VASP 6.6.1; Quantum ESPRESSO 7.5 for the free atoms' tabulated potentials", "run_in": "PBEsol-1/2", "in_general": "Ferreira, Marques and Teles's method (2008) adds to PBEsol the change in an atom's potential on losing half an electron, cut off to give the widest gap. It is self-consistent, without spin–orbit coupling. Against Tran and Blaha's measured gaps (2017), ours average 0.3 eV too wide for 32 semiconductors (at worst 1.0), and too narrow for five wide-gap oxides (0.5), seven wide-gap halides (1.0), and copper(I) oxide and halides (0.9). Quantum ESPRESSO's atomic code gives that change in the potential, and VASP the levels. Our own scripts trim the change, add it to the PAW data, choose the shells and radii, and find the band edges.", "caveats": ["Its base functional and its rule for d shells were kept here partly because the alternatives overshot measured gaps further, and this crystal may have been among those compared."]}, "values": {"band_gap_in_PBEsol-1/2_in_eV": 2.26, "excess_of_the_least_direct_gap_over_the_band_gap_in_PBEsol-1/2_in_eV": 0.18}, "structure": {"cell": {"a": 3.997, "c": 20.88}, "sites": [["Na", "3a", 0, 0, 0], ["In", "3b", 0, 0, 0.5], ["Se", "6c", 0, 0, 0.2406]], "relaxed_in": "r²SCAN", "starting_structure": "a measured one from the Crystallography Open Database"}, "notes_on_the_results": {"notes": ["Band gap in PBEsol-1/2, by VASP, on the structure that r²SCAN gave: 2.26 eV, indirect, from a point near k = (0, 0.13, 1.06) to the zone-boundary point k = (0, 0.5, 1). The least direct gap is 2.44 eV, at the zone-boundary point k = (0, 0.5, 1). Here k is in the reciprocal axes of the conventional cell.", "In plain PBEsol, the valence top's projection on the atoms' orbitals is 93% Se p. Half an electron was taken from Se 4p.", "The radius was scanned on a coarser k-mesh, where plain PBEsol gives a gap of 0.97 eV. With Se 4p's potential cut off at 1.66, 1.94 and 2.27 Å, the gap is 2.09, 2.25 and 2.10 eV, so 1.94 Å was taken.", "With the correction, the projection is 94% Se p at the valence top, and 59% In s and 26% Se p at the conduction bottom.", "Band gap in r²SCAN itself, by our DFT code in the ground state: 1.49 eV, indirect, from a point near k = (0, 0.13, 1.04) to the zone-boundary point k = (0, 0.5, 1)."]}, "run_times": {"this_calculation": ["VASP, PBEsol-1/2 ground state and band-edge search, with the coarser runs that choose the correction (4 atoms, 108 k-points): 45 s on 16 vCPUs (Intel Xeon)."]}}